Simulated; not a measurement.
{"formula": "Bi3BO6", "space_group": "Pnma", "property": "electric field gradients and quadrupole couplings", "method": {"name": "r²SCAN", "program": "dft", "known_error": "In our tests on 74 crystals, 83 quadrupole couplings of various elements lay typically 10% from the measured ones, and within 25% four times in five, though small ones can be far off."}, "notes": ["The gradients are for atoms at rest. Vzz is the tensor's principal value of largest size. A coupling is the size of eQVzz/h, for the isotope's tabulated quadrupole moment Q (Stone, IAEA, INDC(NDS)-0833, 2021, and for Bi arXiv:2503.19488). A site's number counts its element's sites in the structure's order. The gradients are calculated with harder PAW data than usual, which can change the gradients at elements other than Bi by about a tenth.", "Spin–orbit coupling is left out, which can move the gradients at and beside Bi. In our tests it moved some heavy elements' by next to nothing, and Bi's in Bi₂Se₃ by over half.", "The remaining notes are on the crystal's structure and ground state.", "With spin–orbit coupling a gap in r²SCAN is usually too narrow, so it needn't be nearer the real one than the gap without."], "caution": "Some of these results are doubtful; see the notes after them.", "structure": {"cell": {"a": 13.12, "b": 9.633, "c": 4.695}, "sites": [["Bi", "4c", 0.0663, 0.25, -0.0211], ["Bi", "8d", 0.1359, 0.5555, 0.5333], ["B", "4c", 0.3033, 0.25, 0.5775], ["O", "4c", 0.3026, 0.25, 0.2725], ["O", "4c", 0.4112, 0.25, 0.7189], ["O", "8d", 0.0363, 0.0951, 0.2718], ["O", "8d", 0.2578, 0.1198, 0.6907]], "relaxed_in": "r²SCAN", "starting_structure": "a calculated one from the Alexandria database"}, "values": {"sites": {"Bi1": {"Vzz_1e21_V_per_m2": 57.7, "asymmetry": 0.89, "Vzz_axis": "towards a neighbouring O", "isotope": "209Bi", "quadrupole_coupling_size_MHz": 588, "highest_NQR_line_MHz": 91.4}, "Bi2": {"Vzz_1e21_V_per_m2": 26.9, "asymmetry": 0.71, "Vzz_axis": "towards a neighbouring O", "isotope": "209Bi", "quadrupole_coupling_size_MHz": 275, "highest_NQR_line_MHz": 43.9}, "B": {"Vzz_1e21_V_per_m2": 0.89, "asymmetry": 0.52, "isotope": "11B", "quadrupole_coupling_size_MHz": 0.872, "highest_NQR_line_MHz": 0.455}, "O1": {"Vzz_1e21_V_per_m2": 4.83, "asymmetry": 0.67, "isotope": "17O", "quadrupole_coupling_size_MHz": 2.99, "highest_NQR_line_MHz": 0.836}, "O2": {"Vzz_1e21_V_per_m2": 4.42, "asymmetry": 0.63, "isotope": "17O", "quadrupole_coupling_size_MHz": 2.73, "highest_NQR_line_MHz": 0.768}, "O3": {"Vzz_1e21_V_per_m2": 7.06, "asymmetry": 0.81, "isotope": "17O", "quadrupole_coupling_size_MHz": 4.37, "highest_NQR_line_MHz": 1.19}, "O4": {"Vzz_1e21_V_per_m2": -6.46, "asymmetry": 0.65, "isotope": "17O", "quadrupole_coupling_size_MHz": 4.0, "highest_NQR_line_MHz": 1.12}}}, "ground_state": {"method": "r²SCAN", "program": "dft", "energy_above_hull_meV_per_atom": 85, "magnetic_order": "none"}, "notes_on_the_results": {"notes": ["By Löwdin's projections, Bi1's p orbital along the axis of Vzz holds 0.52 electrons, and the two across it 0.62 each on average; Bi2's p orbital along the axis of Vzz holds 0.51 electrons, and the two across it 0.54 each on average. These counts move charge from anions to cations, so they compare only between sites with like neighbours, and to about 0.03 electron. In our tests an imbalance of under 0.2 electron followed the gradient poorly.", "Where the asymmetry is near 1, Vzz's sign and axis say little.", "The remaining notes are on the crystal's structure and ground state.", "The ground state's band edges weren't searched for again with spin–orbit coupling, so its gap with that may be too wide.", "Without spin–orbit coupling, a wide gap in r²SCAN of an oxide of Bi is typically within about 10% of the measured edge of absorption."]}, "run_times": {"this_property": ["r²SCAN single point with electric field gradients (40 atoms, 72 k-points, 800 eV cutoff): 65 s on 16 vCPUs (Intel Xeon).", "r²SCAN single point (40 atoms, 72 k-points): 22 s on 16 vCPUs (AMD EPYC).", "Together these used 23 vCPU-minutes."]}}